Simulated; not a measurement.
{"formula": "Be2MnCl6", "space_group": "C2/c", "property": "magnetic ground state among collinear orders", "method": {"name": "r²SCAN+U (U = 1.7 eV on Mn)", "program": "dft", "known_error": "On oxides and halides with a U in our tests, it told rightly whether a magnet has a net moment or is an antiferromagnet in 158 of 184, missed measured ordered moments by 0.3 μB on average, and gave an order to 10 of 11 that really have none. Its competing phases and elements may have used any of our builds. Put on one zero, their energies agreed within 0.13 meV per atom in nine of ten, but about one magnetic run in fifty ended in another state."}, "notes": ["The moments are spins alone, and a site's is that within a sphere whose radius is about 0.4 of its atom's shortest bond.", "In our tests on five chlorides and bromides, the gap in r²SCAN with a U was up to 1.5 eV too narrow."], "caution": "Some of these results are doubtful; see the notes after them.", "structure": {"cell": {"a": 12.631, "b": 12.507, "c": 5.839, "beta": 114.34}, "sites": [["Be", "8f", 0.2131, 0.0768, 0.3023], ["Mn", "4e", 0, 0.2911, 0.25], ["Cl", "8f", 0.1151, 0.4039, 0.5973], ["Cl", "8f", 0.1253, 0.2036, 0.0958], ["Cl", "8f", 0.1651, 0.062, 0.5944]], "relaxed_in": "r²SCAN+U (U = 1.7 eV on Mn)", "starting_structure": "a calculated one from the Alexandria database"}, "values": {"magnetic_order": "antiferromagnetic", "kind_of_order_is_decided_in_this_method": true, "net_moment_μB_per_formula_unit": 0.0, "site_moments_μB": {"Mn": [4.38, -4.38]}, "list_of_orders": [{"order": "spins opposed in none of the Mn–Mn pairs at 5.84 Å, all at 5.85 Å and none at 5.99 Å", "energy_meV_per_magnetic_atom": -0.8}, {"order": "the ground state's order (spins opposed in none of the Mn–Mn pairs at 5.84 Å, all at 5.85 Å and all at 5.99 Å)", "energy_meV_per_magnetic_atom": -0.8}, {"order": "spins opposed in all of the Mn–Mn pairs at 5.84 Å, all at 5.85 Å and half at 5.99 Å", "energy_meV_per_magnetic_atom": -0.7}, {"order": "spins opposed in all of the Mn–Mn pairs at 5.84 Å, half at 5.85 Å and half at 5.99 Å", "energy_meV_per_magnetic_atom": -0.4}, {"order": "parallel spins", "energy_meV_per_magnetic_atom": 0}]}, "ground_state": {"method": "r²SCAN+U", "program": "dft", "energy_above_hull_meV_per_atom": 38}, "notes_on_the_results": {"notes": ["By their coarse meshes of k-points, the list's energies can be several meV off.", "The lowest orders that were compared lie within 1 meV per magnetic atom of each other, so in this method the crystal would order only below about 10 K, if at all, unless other pairs of spins couple more strongly.", "Spins are parallel out to 5.84 Å, and opposed in all of the Mn–Mn pairs at 5.85 Å and in all at 5.99 Å. The spins form alternating (110) layers, 3.5 to 4.9 Å apart.", "This is the lowest state found from nine collinear starts. The list's distances and energies, per Mn, are from rougher runs with fewer k-points, on the structure relaxed from parallel spins. With the full k-points, and relaxed only where that promised a gain, this state lies 0.8 meV per Mn below parallel spins. Relaxing this order promised next to no gain, so its structure is the one to which the parallel start relaxed. The list leaves out further states, from −0.4 up."]}}